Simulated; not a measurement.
{"formula": "C18H18FNO", "space_group": "P-1", "property": "relaxed structure and formation energy", "method": {"name": "r²SCAN+rVV10", "program": "dft", "known_error": "On molecular and organic crystals with hydrogen in our tests, none with a Hubbard U, it put 14 formation energies 0.1 eV per atom below their measured enthalpies, and made volumes 5% too small, on average. Its competing phases and elements may have used any of our builds. Put on one zero, their energies agreed within 0.13 meV per atom in nine of ten, but about one magnetic run in fifty ended in another state."}, "notes": ["The hull is built from a list of measured and predicted phases of these elements, in the same method. Most of those were relaxed by a learned potential and then loosely by DFT, which in a few left the potential's cell as it was.", "The formation energy leaves out zero-point energy, which matters with so much hydrogen, and in our tests those of compounds rich in N–H bonds lay 0.06 to 0.19 eV per atom below their measured enthalpies.", "The cohesive energy is relative to free atoms, and not to free molecules.", "An organic compound can lie far above the hull and still keep, since its bonds change only over high barriers.", "The groups are judged by their atoms' distances, and leave out bonds to metals.", "A label such as C1 counts that element's sites, in the structure's order.", "The formation energy is relative to graphite, H₂ molecules, O₂ molecules, N₂ molecules and F₂ molecules.", "Our list of phases has no other structure of this formula, so none was compared.", "In a crystal of molecules, the gap in r²SCAN+rVV10 was typically 35 to 45% narrower than by G₀W₀ in our tests."], "values": {"formation_energy_eV_per_atom": -0.139, "energy_above_hull_meV_per_atom": 190, "cohesive_energy_eV_per_atom": 4.99, "band_gap_eV": 3.25, "gap_is_direct": false, "least_direct_gap_eV": 3.28, "density_g_per_cm3": 1.41, "volume_Å3_per_atom": 8.58, "magnetic_order": "none", "covalent_groups_of_non_metals_per_formula_unit": {"C18H18FNO": 1}, "dimensions_of_bonding": 0, "is_polar": false, "nearest_neighbours_Å": {"H–N": 1.01, "C–H": 1.08, "C–F": 1.36, "C–C": 1.38, "C–N": 1.39, "C–O": 1.42}, "neighbours": {"C1 and C6": "3 C at 1.39 to 1.51 Å", "C2, C5, C8, C12, C13, C15, C16 and C17": "1 H at 1.08 to 1.09 Å and 2 C at 1.38 to 1.40 Å (C–C–C 118 to 121°)", "C3": "1 N at 1.39 Å and 2 C at 1.40 and 1.41 Å", "C4": "1 H at 1.10 Å, 1 N at 1.46 Å and 2 C at 1.51 and 1.54 Å", "C7": "1 H at 1.10 Å, 1 O at 1.42 Å and 2 C at 1.51 and 1.53 Å", "C9": "1 H at 1.10 Å and 3 C (2 at 1.53 and 1 at 1.54 Å)", "C10": "1 F at 1.36 Å and 2 C at 1.38 Å", "C11 and C18": "2 H at 1.09 to 1.10 Å (106 to 107° apart) and 2 C at 1.51 to 1.53 Å (C–C–C 110 to 111°)", "C14": "2 H at 1.09 and 1.10 Å (108° apart), 1 O at 1.43 Å and 1 C at 1.51 Å (O–C–C 111°)", "H1, H2, H3, H5, H6, H7, H8, H9, H10, H11, H12, H13, H14, H15, H16, H17 and H18": "1 C at 1.08 to 1.10 Å", "H4": "1 N at 1.01 Å", "O": "2 C at 1.42 and 1.43 Å (114° apart)", "N": "1 H at 1.01 Å and 2 C at 1.39 and 1.46 Å (C–N–C 118°)", "F": "1 C at 1.36 Å"}, "lowest_mixture_of_other_formulas": [{"formula": "CH4", "space_group": "I-43m", "share_of_atoms": 0.385, "formation_energy_eV_per_atom": -0.258, "structure_is_from": "the Materials Project"}, {"formula": "C", "share_of_atoms": 0.385}, {"formula": "NH4F", "space_group": "P-43m", "share_of_atoms": 0.154, "formation_energy_eV_per_atom": -0.962, "structure_is_from": "our own calculations"}, {"formula": "H2O", "space_group": "R-3", "share_of_atoms": 0.077, "formation_energy_eV_per_atom": -1.067, "structure_is_from": "the Materials Project"}], "energy_above_that_mixture_meV_per_atom": 190}, "structure": {"cell": {"a": 8.147, "b": 9.438, "c": 9.668, "alpha": 67.29, "beta": 80.05, "gamma": 79.12}, "sites": [["C", "2i", 0.0034, 0.0825, 0.1397], ["C", "2i", 0.0692, 0.2091, 0.0267], ["C", "2i", 0.1117, 0.9631, 0.2333], ["C", "2i", 0.1186, 0.1916, 0.6501], ["C", "2i", 0.1396, 0.326, 0.3645], ["C", "2i", 0.1755, 0.3153, 0.5045], ["C", "2i", 0.182, 0.9303, 0.845], ["C", "2i", 0.2009, 0.4385, 0.2325], ["C", "2i", 0.2408, 0.039, 0.6865], ["C", "2i", 0.24, 0.2147, 0.0065], ["C", "2i", 0.2557, 0.96, 0.573], ["C", "2i", 0.2734, 0.4192, 0.5097], ["C", "2i", 0.2847, 0.9731, 0.2085], ["C", "2i", 0.293, 0.7047, 0.7858], ["C", "2i", 0.3007, 0.5403, 0.238], ["C", "2i", 0.3375, 0.5291, 0.3775], ["C", "2i", 0.3501, 0.099, 0.0956], ["C", "2i", 0.3619, 0.8014, 0.6282], ["H", "2i", -0.0139, 0.3013, 0.9544], ["H", "2i", 0.0641, 0.2456, 0.3589], ["H", "2i", 0.118, 0.2344, 0.7412], ["H", "2i", 0.1327, 0.7431, 0.3848], ["H", "2i", 0.1303, 0.946, 0.5577], ["H", "2i", 0.1724, 0.4453, 0.1244], ["H", "2i", 0.168, 0.677, 0.7851], ["H", "2i", 0.2008, 0.9777, 0.9273], ["H", "2i", 0.2985, 0.4134, 0.6186], ["H", "2i", 0.31, 0.0329, 0.4626], ["H", "2i", 0.3477, 0.6275, 0.1347], ["H", "2i", 0.3649, 0.066, 0.6897], ["H", "2i", 0.3685, 0.881, 0.2804], ["H", "2i", 0.3635, 0.7393, 0.5528], ["H", "2i", 0.375, 0.5963, 0.8323], ["H", "2i", 0.4167, 0.6066, 0.3833], ["H", "2i", 0.4829, 0.1095, 0.0778], ["H", "2i", 0.4926, 0.8134, 0.6298], ["O", "2i", 0.2833, 0.783, 0.8879], ["N", "2i", 0.0486, 0.8404, 0.3524], ["F", "2i", 0.3027, 0.3382, 0.8942]], "relaxed_in": "r²SCAN+rVV10", "before_relaxation": {"source": "a measured one from the Crystallography Open Database", "space_group": "P-1", "cell": {"a": 8.3, "b": 9.64, "c": 10.04, "alpha": 66.15, "beta": 79.67, "gamma": 79.88}, "sites": [["C", "2i", 0.0052, 0.0831, 0.1386], ["C", "2i", 0.0712, 0.2078, 0.0261], ["C", "2i", 0.1103, 0.9679, 0.2306], ["C", "2i", 0.1166, 0.1895, 0.6508], ["C", "2i", 0.1347, 0.3257, 0.3728], ["C", "2i", 0.1731, 0.313, 0.5066], ["C", "2i", 0.1773, 0.9329, 0.844], ["C", "2i", 0.1946, 0.4371, 0.243], ["C", "2i", 0.2349, 0.0404, 0.6884], ["C", "2i", 0.2378, 0.2162, 0.006], ["C", "2i", 0.2508, 0.9625, 0.5806], ["C", "2i", 0.2718, 0.415, 0.5064], ["C", "2i", 0.2794, 0.9815, 0.2058], ["C", "2i", 0.2876, 0.7119, 0.79], ["C", "2i", 0.2941, 0.5365, 0.2444], ["C", "2i", 0.333, 0.5247, 0.3764], ["C", "2i", 0.3441, 0.1053, 0.0938], ["C", "2i", 0.3553, 0.8082, 0.6362], ["H", "2i", 0.0028, 0.2852, 0.9647], ["H", "2i", 0.0681, 0.2589, 0.3702], ["H", "2i", 0.1109, 0.2275, 0.7288], ["H", "2i", 0.12, 0.761, 0.3751], ["H", "2i", 0.1422, 0.9482, 0.5689], ["H", "2i", 0.1673, 0.4448, 0.1543], ["H", "2i", 0.179, 0.6885, 0.789], ["H", "2i", 0.1903, 0.981, 0.9102], ["H", "2i", 0.2973, 0.4097, 0.595], ["H", "2i", 0.3016, 0.0268, 0.4856], ["H", "2i", 0.3345, 0.6108, 0.1572], ["H", "2i", 0.3445, 0.065, 0.6887], ["H", "2i", 0.3497, 0.9052, 0.2663], ["H", "2i", 0.3559, 0.7555, 0.5717], ["H", "2i", 0.3585, 0.6163, 0.8251], ["H", "2i", 0.401, 0.5909, 0.3783], ["H", "2i", 0.4565, 0.1135, 0.0783], ["H", "2i", 0.468, 0.8235, 0.6351], ["O", "2i", 0.2766, 0.7884, 0.8881], ["N", "2i", 0.0478, 0.845, 0.3496], ["F", "2i", 0.3007, 0.3389, 0.8935]]}}, "measured": ["Measured at an unlisted temperature: a = 8.300 Å, b = 9.640 Å, c = 10.040 Å, α = 66.15°, β = 79.67° and γ = 79.88° (Acta Crystallographica C, 2006; COD 2015548). The relaxed volume is 6.8% smaller. In the measured cell, the relaxed fractional coordinates put every atom but H within 0.13 Å of its measured place, and every H within 0.30 Å. A measured place of H is often rough, above all where it was found with X-rays, which hardly see H and put it too near the atom that it is bonded to."], "notes_on_the_results": {"notes": ["DFT reaches this structure both by itself and after a learned potential has taken the relaxation's first steps. No distortion of lower symmetry was looked for, except any that an order of spins or orbitals brings, so the crystal may be unstable against one.", "Its volume ends 7% smaller than in the measured structure from which it began. The calculation leaves out thermal and zero-point expansion.", "The strongest bonds, judged by their lengths, form separate C₁₈H₁₈ONF groups, and the shortest contact between those is H–H at 2.21 Å. Between atoms other than H it is C–F at 3.19 Å.", "The NH₄F in the mixture lies 11 meV per atom below a measured form, which is in space group P6_3mc (COD 2107259).", "No moments survive from a start with parallel spins.", "The band gap is indirect, from Γ to the zone-boundary point k = (0, 0, 0.5). The least direct gap lies at the zone-boundary point k = (0, 0, 0.5). Here k is in the reciprocal axes of the conventional cell."]}, "run_times": {"relaxation_and_ground_state": ["The learned potential PET-MAD, first guess at the structure, which DFT may not use (78 atoms): 47 s on 4 vCPUs (AMD EPYC).", "r²SCAN+rVV10 single point, 2 runs (78 atoms, 18 k-points, spin-polarised): 18 to 29 s each on 16 vCPUs (Intel Xeon).", "r²SCAN+rVV10 relaxation, 3 runs (78 atoms): from 13 s (8 k-points, 11 steps) to 39 s (64 k-points, 2 steps) on 16 vCPUs, summing to 78 s.", "r²SCAN+rVV10 single point with band energies, 2 runs (78 atoms, 18 k-points): 10 s (bands at 14 k-points) and 38 s (bands at 68 k-points) on 16 vCPUs.", "Together these used 49 vCPU-minutes."]}}